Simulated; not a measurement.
{"formula": "Ga8SbAs7", "space_group": "F-43m", "property": "infrared spectrum", "method": {"name": "r²SCAN, from the harmonic vibrations at Γ and the Born charges", "program": "dft", "known_error": "In our tests of r²SCAN on 200 measured infrared and Raman lines of 41 crystals, half of the frequencies were within 1.6% and nine in ten within 7%, soft ones worst, but no intensity was compared with a measurement."}, "notes": ["By symmetry, the optical modes are 3A1 + 3E, seen in Raman spectra alone; 8T2, seen in both Raman and infrared spectra; and 4T1, seen in neither.", "Only a few kinds of bond are examined in naming a mode's motion, so it may also stretch others.", "The lines are at their harmonic, transverse frequencies. Stability away from Γ wasn't calculated. Intensities are areas, averaged over directions and for a mole of the formula as it's written. A relative one has the largest as 100, and is null where symmetry forbids the line. Only the main shares of the kinetic energy are given.", "The values leave out spin–orbit coupling.", "The remaining notes are on the crystal's structure and ground state.", "With spin–orbit coupling a gap in r²SCAN is usually too narrow, so it needn't be nearer the real one than the gap without."], "caution": "The crystal's structure or ground state is in some doubt; see the notes after the results.", "structure": {"cell": {"a": 11.455}, "sites": [["Ga", "16e", 0.1295, 0.1295, 0.1295], ["Ga", "16e", 0.6247, 0.6247, 0.6247], ["Sb", "4a", 0, 0, 0], ["As", "4b", 0.5, 0.5, 0.5], ["As", "24g", 0.0001, 0.25, 0.25]], "relaxed_in": "r²SCAN", "starting_structure": "an ordered model of a disordered alloy, made by putting other elements into a structure from the Materials Project or the Crystallography Open Database and relaxing it with the learned potential PET-OMat"}, "values": {"infrared_active_lines": 8, "strongest_line_cm-1": 260, "its_intensity_km_per_mol": 2620, "total_intensity_km_per_mol": 2854, "highest_polar_longitudinal_frequency_cm-1": 278, "lines": [{"frequency_cm-1": 57, "symmetry": "T2", "relative_intensity": 0, "raman_active": true, "kinetic_energy": "Ga 43%, Sb 33%, As 23%"}, {"frequency_cm-1": 61, "symmetry": "T1", "relative_intensity": null, "raman_active": false, "kinetic_energy": "Ga 52%, As 48%"}, {"frequency_cm-1": 62, "symmetry": "E", "relative_intensity": null, "raman_active": true, "kinetic_energy": "Ga 52%, As 48%"}, {"frequency_cm-1": 79, "symmetry": "T2", "relative_intensity": 0, "raman_active": true, "kinetic_energy": "Ga 56%, As 38%"}, {"frequency_cm-1": 80, "symmetry": "T1", "relative_intensity": null, "raman_active": false, "kinetic_energy": "Ga 58%, As 42%"}, {"frequency_cm-1": 199, "symmetry": "T2", "relative_intensity": 0, "raman_active": true, "kinetic_energy": "Ga 42%, As 41%, Sb 18%"}, {"frequency_cm-1": 209, "symmetry": "A1", "relative_intensity": null, "raman_active": true, "kinetic_energy": "As 58%, Ga 42%"}, {"frequency_cm-1": 213, "symmetry": "T2", "relative_intensity": 0, "raman_active": true, "kinetic_energy": "As 88%"}, {"frequency_cm-1": 225, "symmetry": "T2", "relative_intensity": 3, "raman_active": true, "kinetic_energy": "Ga 55%, As 41%", "motion": "stretches Ga–As"}, {"frequency_cm-1": 227, "symmetry": "A1", "relative_intensity": null, "raman_active": true, "kinetic_energy": "Ga 66%, As 34%", "motion": "stretches Ga–As"}, {"frequency_cm-1": 228, "symmetry": "E", "relative_intensity": null, "raman_active": true, "kinetic_energy": "Ga 98%"}, {"frequency_cm-1": 237, "symmetry": "T1", "relative_intensity": null, "raman_active": false, "kinetic_energy": "As 57%, Ga 43%", "motion": "stretches Ga–As"}, {"frequency_cm-1": 241, "symmetry": "A1", "relative_intensity": null, "raman_active": true, "kinetic_energy": "Ga 93%", "motion": "stretches Ga–Sb"}, {"frequency_cm-1": 242, "symmetry": "T2", "relative_intensity": 0, "raman_active": true, "kinetic_energy": "Ga 49%, As 42%", "motion": "stretches Ga–As"}, {"frequency_cm-1": 249, "symmetry": "T2", "relative_intensity": 6, "raman_active": true, "kinetic_energy": "Ga 53%, As 39%", "motion": "stretches Ga–As"}, {"frequency_cm-1": 251, "symmetry": "E", "relative_intensity": null, "raman_active": true, "kinetic_energy": "Ga 50%, As 50%", "motion": "stretches Ga–As"}, {"frequency_cm-1": 257, "symmetry": "T1", "relative_intensity": null, "raman_active": false, "kinetic_energy": "As 53%, Ga 47%", "motion": "stretches Ga–As"}, {"frequency_cm-1": 260, "symmetry": "T2", "relative_intensity": 100, "raman_active": true, "kinetic_energy": "Ga 52%, As 45%", "motion": "stretches Ga–As"}]}, "ground_state": {"method": "r²SCAN", "program": "dft", "energy_above_hull_meV_per_atom": 18, "magnetic_order": "none"}, "notes_on_the_results": {"notes": ["The Born charges, as means over directions and each element's atoms, are 2.11 for Ga, −1.64 for Sb and −2.17 for As. A flat surface's strongest phonon polariton, at which the permittivity is −1, lies at 277 cm⁻¹.", "The remaining notes are on the crystal's structure and ground state.", "Without spin–orbit coupling, a narrow gap in r²SCAN of a compound of Sb, Te, Hg or Tl can be too wide as well as too narrow."]}, "run_times": {"this_property": ["r²SCAN DFPT Γ-point phonons, permittivity and Born charges with their ground state (16 atoms, 5×5×5 k-mesh, further k-points of its own for the field's response): 2.5 min on 16 vCPUs (AMD EPYC)."]}}